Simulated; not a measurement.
{"material": "ZrRuSi on ZnO(10-10)", "family": "contacts to zinc oxide and gallium oxide", "design": {"semiconductor": "ZnO", "face": "(10-10)", "contact": "ZrRuSi"}, "name": "ZrRuSi on ZnO(10-10)", "semiconductor": "ZnO", "semiconductor_face": "(10-10)", "contact": "ZrRuSi", "contact_structure": "relaxed from COD 1527597", "contact_space_group": "P-62m", "spin": "none, so any magnetic order is left out", "terminating_element": null, "segregated_element": null, "method": "Periodic cells of alternating semiconductor and contact, each with two interfaces and its own orientation of the contact, which takes the strain. The learned potential PET-MAD chose each cell's endings and arrangement. Our DFT code then relaxed all but the semiconductor's middle in r²SCAN (PAW, 480 eV). A barrier joins r²SCAN's Fermi level to the bulk's HSE06 band edges through the electrostatic potential in that middle, with spin–orbit coupling in the valence edge. It and the interface energy are means of the cell's two interfaces. The interface energy is against the bulk semiconductor and the strained contact, whose strain energy is the learned potential's, at the chemical potentials given, which are in the middle of any range that is left free, and against the pure element for any added atoms. That with no reservoir has each cell at the potentials that favour it least, of those that the two crystals allow. A relaxation has settled once its forces are under 0.12 eV/Å and the next step promises under 0.03 eV, or once they are under 0.35 eV/Å and two steps have gained under 0.03 eV.", "check_against_measurements": {"summary": "This method failed its comparison with measurements on such contacts. Against published electron barriers of 28 contacts on ZnO and β-Ga₂O₃, it was 0.57 eV off (root mean square), and 0.28 eV too low on average. The difference between two contacts was 0.75 eV off, which is worse than the 0.25 eV of predicting none, as it makes barriers vary with the metal far more than measured ones do. Compounds and interface energies are unchecked. That comparison came before the search was made to favour stoichiometric faces, and a rerun of most of its cases was still worse than predicting none. The calculated gaps of ZnO and β-Ga₂O₃ are only 2.50 and 4.19 eV, against a measured 3.35 (as quoted in Allen's thesis, University of Canterbury, 2008) and 4.88 (as quoted by Mock et al., Physical Review B 96, 245205, 2017), so hole barriers are probably too low. So these values are this method's, and aren't known to be a real contact's.", "properties": {}}, "notes": ["every interface is clean and at 0 K; the search lets the outer 3 to 4 Å of each crystal mix, which for a reactive metal can take up most or all of the contact, as that may be only 11 Å thick", "the search is short and can miss the lowest arrangement, and the barriers have no image lowering or band bending", "the k-mesh is shifted to leave out the zone's centre, so states at a band's very edge aren't sampled; a negative barrier means that the Fermi level lies in the band, and its size is rough", "VASP supplied the band edges' small steps from the k-mesh to the true extrema, and the spin–orbit shift", "in choosing the cells, any more or less O than a stoichiometric face has was priced at whichever end of the semiconductor's range of chemical potentials favours it least"], "caution": "Some of these results are doubtful; see the notes after them.", "electron_barrier_eV": -0.37, "hole_barrier_eV": 2.86, "hse06_band_gap_eV": 2.5, "interface_energy_J_per_m2": -0.85, "interface_energy_with_no_reservoir_J_per_m2": 1.77, "values_are": "means over the cells", "cells_without_a_result": 0, "barrier_standard_error_eV": 0.27, "barrier_standard_error_is": "from the 0.27 eV by which such a contact's cells usually scatter", "chemical_potentials_against_the_elements_eV": {"Zn": -1.64, "O": -1.64, "Zr": -0.99, "Ru": -0.99, "Si": -0.99}, "cells": [{"contact_face": "(10-10)", "contact_strains_percent": [-3.0, -5.7], "area_angstrom2": 67.7, "formula": "O61Ru18Si18Zn56Zr25", "electron_barrier_eV": -0.37, "hole_barrier_eV": 2.86, "interface_energy_J_per_m2": -0.85, "rough_electron_barriers_at_the_semiconductors_upper_and_lower_faces_from_the_field_in_its_middle_eV": [-0.43, -0.31], "k_mesh": [4, 4, 1], "largest_force_eV_per_angstrom": 0.112, "relaxation_settled": true, "thickest_mixed_layer_angstrom": 2.1, "contact_atoms": 61, "contact_atoms_over_3.6_angstrom_from_the_semiconductors": 35, "structure_from_the_learned_potential": {"lattice_angstrom": [[6.478, 0.0, 0.0], [0.0, 10.451, 0.0], [2.385, -5.055, 34.916]], "species": ["Ru", "Ru", "Ru", "Si", "Si", "Si", "Zr", "Zr", "Zr", "Zr", "Zr", "Zn", "O", "O", "Zn", "O", "O", "O", "O", "Zr", "Zn", "O", "Zn", "O", "Zn", "Zn", "O", "Zn", "O", "Zn", "O", "Zn", "O", "O", "O", "O", "O", "Zn", "Zn", "Zn", "Zn", "Zn", "O", "Zn", "O", "Zn", "O", "Zn", "O", "Zn", "O", "Zn", "O", "Zn", "O", "Zn", "O", "Zn", "O", "Zn", "O", "Zn", "O", "Zn", "O", "Zn", "O", "Zn", "O", "Zn", "O", "Zn", "O", "Zn", "O", "Zn", "O", "Zn", "O", "Zn", "O", "Zn", "O", "Zn", "O", "Zn", "O", "Zn", "O", "Zn", "O", "Zn", "O", "Zn", "O", "Zn", "O", "Zn", "O", "Zn", "O", "Zn", "O", "Zn", "O", "Zn", "Zn", "Zn", "Zn", "O", "O", "O", "O", "Zn", "O", "Zn", "O", "O", "O", "Zn", "Zn", "O", "O", "Zr", "Zr", "Zn", "Zn", "O", "O", "O", "Zr", "Zr", "Zn", "Zr", "Zr", "Zr", "Si", "Si", "Si", "Ru", "Ru", "Ru", "Si", "Si", "Si", "Ru", "Ru", "Ru", "Zr", "Zr", "Zr", "Ru", "Ru", "Ru", "Si", "Si", "Si", "Zr", "Zr", "Zr", "Zr", "Zr", "Zr", "Si", "Si", "Si", "Ru", "Ru", "Ru", "Si", "Si", "Si", "Ru", "Ru", "Ru", "Zr", "Zr", "Zr"], "cartesian_positions_angstrom": [[3.287, 8.986, -13.244], [3.246, 1.606, -13.174], [3.435, 5.635, -13.076], [0.718, 1.577, -12.808], [0.835, 9.192, -12.809], [1.046, 5.568, -12.629], [5.407, 7.333, -12.286], [5.6, 3.637, -12.12], [5.048, 10.449, -11.337], [2.449, 3.34, -11.475], [1.797, 0.214, -10.661], [4.214, 5.454, -10.471], [5.129, 8.411, -10.44], [4.36, 3.439, -10.367], [0.747, 5.225, -10.227], [2.088, 2.064, -9.81], [1.559, 8.759, -9.802], [6.374, 0.576, -9.668], [3.668, -0.006, -9.618], [3.314, 7.984, -9.539], [0.27, 2.818, -9.454], [2.735, 6.033, -9.234], [0.025, 7.828, -9.14], [5.821, 6.017, -9.135], [3.819, 2.18, -8.956], [0.004, 0.05, -7.677], [0.029, 3.181, -7.532], [3.129, 5.192, -7.447], [3.309, 8.384, -7.521], [6.337, 5.162, -7.395], [3.33, 3.222, -7.407], [3.296, 10.374, -7.443], [6.459, 8.536, -7.354], [1.647, 0.586, -6.68], [4.901, 0.621, -6.619], [1.503, 5.834, -6.535], [4.729, 5.82, -6.482], [1.661, 2.578, -6.56], [1.596, 7.802, -6.494], [4.954, 2.601, -6.45], [4.905, 7.766, -6.446], [4.864, 0.018, -4.664], [4.852, 8.495, -4.663], [4.851, 5.219, -4.605], [4.868, 3.248, -4.648], [1.614, 0.028, -4.693], [1.632, 8.495, -4.689], [1.617, 5.209, -4.638], [1.62, 3.225, -4.715], [3.239, 7.846, -3.74], [3.239, 5.866, -3.74], [3.239, 2.62, -3.74], [3.239, 0.64, -3.74], [6.478, 7.846, -3.74], [6.478, 5.866, -3.74], [6.478, 2.62, -3.74], [6.478, 0.64, -3.74], [6.478, 0.008, -1.87], [6.478, 8.479, -1.87], [6.478, 5.233, -1.87], [6.478, 3.253, -1.87], [3.239, 0.008, -1.87], [3.239, 8.479, -1.87], [3.239, 5.233, -1.87], [3.239, 3.253, -1.87], [4.858, 7.846, -0.935], [4.858, 5.866, -0.935], [4.858, 2.62, -0.935], [4.858, 0.64, -0.935], [1.619, 7.846, -0.935], [1.619, 5.866, -0.935], [1.619, 2.62, -0.935], [1.619, 0.64, -0.935], [1.619, 0.008, 0.935], [1.619, 8.479, 0.935], [1.619, 5.233, 0.935], [1.619, 3.253, 0.935], [4.858, 0.008, 0.935], [4.858, 8.479, 0.935], [4.858, 5.233, 0.935], [4.858, 3.253, 0.935], [6.478, 7.846, 1.87], [6.478, 5.866, 1.87], [6.478, 2.62, 1.87], [6.478, 0.64, 1.87], [3.239, 7.846, 1.87], [3.239, 5.866, 1.87], [3.239, 2.62, 1.87], [3.239, 0.64, 1.87], [3.239, 0.008, 3.74], [3.239, 8.479, 3.74], [3.239, 5.233, 3.74], [3.239, 3.253, 3.74], [6.478, 0.008, 3.74], [6.478, 8.479, 3.74], [6.478, 5.233, 3.74], [6.478, 3.253, 3.74], [1.636, 7.876, 4.645], [1.618, 5.893, 4.639], [1.621, 2.572, 4.608], [1.616, 0.606, 4.719], [4.843, 7.858, 4.644], [4.846, 5.87, 4.676], [4.865, 2.608, 4.651], [4.854, 0.634, 4.722], [1.586, 5.158, 6.394], [4.758, 5.189, 6.463], [4.857, 10.44, 6.572], [1.585, 10.454, 6.585], [1.723, 8.465, 6.555], [1.734, 3.197, 6.508], [4.775, 8.449, 6.571], [4.922, 3.228, 6.623], [0.012, 7.961, 7.215], [6.433, 5.876, 7.277], [3.32, 2.406, 7.368], [6.458, 0.642, 7.54], [3.214, 0.507, 7.575], [3.132, 5.817, 7.51], [0.115, 2.628, 7.524], [3.242, 7.923, 7.697], [0.855, 3.878, 9.044], [0.206, 7.841, 9.169], [2.882, 4.68, 9.212], [6.39, 5.819, 9.315], [3.446, 0.274, 9.554], [5.945, 0.578, 9.556], [3.282, 2.727, 9.572], [3.288, 8.589, 9.611], [4.508, 5.636, 9.918], [1.461, 8.672, 10.592], [1.38, 2.378, 10.687], [1.599, 5.714, 11.376], [4.535, 2.103, 11.51], [4.519, 9.001, 11.498], [4.366, 5.636, 12.017], [0.102, 0.301, 12.042], [6.427, 3.938, 12.293], [6.445, 7.289, 12.364], [2.518, 0.31, 12.585], [2.447, 3.76, 12.82], [2.454, 7.481, 12.942], [3.426, 9.155, 14.188], [3.372, 2.042, 14.112], [3.186, 5.602, 14.454], [4.888, 7.312, 14.318], [4.989, 0.388, 14.106], [4.879, 3.862, 14.262], [0.63, 9.103, 14.22], [0.607, 2.088, 14.163], [0.601, 5.592, 14.349], [2.5, 7.553, 15.782], [2.494, 0.38, 15.659], [2.486, 3.639, 15.705], [0.08, 7.39, 16.263], [0.078, 0.361, 16.204], [0.061, 3.811, 16.236], [4.6, 9.11, 16.7], [4.603, 2.063, 16.663], [4.601, 5.622, 16.714], [1.308, 9.115, 17.908], [1.333, 2.064, 17.804], [1.383, 5.604, 17.75], [3.28, 7.41, 18.23], [3.335, 0.368, 18.316], [3.301, 3.798, 18.16], [5.736, 7.375, 18.78], [5.752, 0.224, 18.847], [5.762, 3.961, 18.713], [-0.03, 9.069, 20.596], [0.021, 2.122, 20.175], [0.323, 5.555, 20.328], [1.65, 7.485, 20.212], [1.716, 0.365, 20.292], [1.713, 3.714, 20.147], [3.839, 9.055, 20.322], [3.89, 2.166, 20.254], [3.939, 5.586, 19.991]]}, "structure_relaxed_in_r2scan": {"lattice_angstrom": [[6.478, 0.0, 0.0], [0.0, 10.451, 0.0], [2.4, -5.107, 35.002]], "species": ["Ru", "Ru", "Ru", "Si", "Si", "Si", "Zr", "Zr", "Zr", "Zr", "Zr", "Zn", "O", "O", "Zn", "O", "O", "O", "O", "Zr", "Zn", "O", "Zn", "O", "Zn", "Zn", "O", "Zn", "O", "Zn", "O", "Zn", "O", "O", "O", "O", "O", "Zn", "Zn", "Zn", "Zn", "Zn", "O", "Zn", "O", "Zn", "O", "Zn", "O", "Zn", "O", "Zn", "O", "Zn", "O", "Zn", "O", "Zn", "O", "Zn", "O", "Zn", "O", "Zn", "O", "Zn", "O", "Zn", "O", "Zn", "O", "Zn", "O", "Zn", "O", "Zn", "O", "Zn", "O", "Zn", "O", "Zn", "O", "Zn", "O", "Zn", "O", "Zn", "O", "Zn", "O", "Zn", "O", "Zn", "O", "Zn", "O", "Zn", "O", "Zn", "O", "Zn", "O", "Zn", "O", "Zn", "Zn", "Zn", "Zn", "O", "O", "O", "O", "Zn", "O", "Zn", "O", "O", "O", "Zn", "Zn", "O", "O", "Zr", "Zr", "Zn", "Zn", "O", "O", "O", "Zr", "Zr", "Zn", "Zr", "Zr", "Zr", "Si", "Si", "Si", "Ru", "Ru", "Ru", "Si", "Si", "Si", "Ru", "Ru", "Ru", "Zr", "Zr", "Zr", "Ru", "Ru", "Ru", "Si", "Si", "Si", "Zr", "Zr", "Zr", "Zr", "Zr", "Zr", "Si", "Si", "Si", "Ru", "Ru", "Ru", "Si", "Si", "Si", "Ru", "Ru", "Ru", "Zr", "Zr", "Zr"], "cartesian_positions_angstrom": [[3.337, 9.002, -13.242], [3.284, 1.589, -13.207], [3.473, 5.618, -13.043], [0.754, 1.559, -12.862], [0.866, 9.225, -12.827], [1.068, 5.525, -12.612], [5.492, 7.337, -12.25], [5.669, 3.603, -12.099], [5.008, 10.422, -11.337], [2.521, 3.3, -11.514], [1.787, 0.222, -10.674], [4.235, 5.474, -10.476], [5.147, 8.382, -10.434], [4.395, 3.49, -10.365], [0.829, 5.182, -10.217], [2.163, 2.058, -9.777], [1.477, 8.778, -9.804], [6.342, 0.628, -9.66], [3.617, -0.132, -9.644], [3.256, 8.013, -9.645], [0.322, 2.774, -9.485], [2.73, 6.041, -9.24], [-0.017, 7.822, -9.099], [5.882, 5.986, -9.155], [3.824, 2.388, -8.899], [-0.007, 0.075, -7.706], [0.031, 3.188, -7.541], [3.126, 5.274, -7.449], [3.289, 8.389, -7.573], [6.34, 5.171, -7.411], [3.329, 3.31, -7.307], [3.302, 10.394, -7.545], [6.446, 8.57, -7.334], [1.658, 0.595, -6.694], [4.884, 0.637, -6.626], [1.488, 5.872, -6.525], [4.742, 5.858, -6.484], [1.654, 2.583, -6.558], [1.612, 7.847, -6.524], [4.969, 2.61, -6.434], [4.865, 7.812, -6.468], [4.863, 0.022, -4.692], [4.85, 8.5, -4.652], [4.852, 5.233, -4.628], [4.871, 3.259, -4.628], [1.616, 0.031, -4.726], [1.632, 8.498, -4.684], [1.616, 5.218, -4.658], [1.617, 3.231, -4.698], [3.239, 7.846, -3.74], [3.239, 5.866, -3.74], [3.239, 2.62, -3.74], [3.239, 0.64, -3.74], [6.478, 7.846, -3.74], [6.478, 5.866, -3.74], [6.478, 2.62, -3.74], [6.478, 0.64, -3.74], [6.478, 0.008, -1.87], [6.478, 8.479, -1.87], [6.478, 5.233, -1.87], [6.478, 3.253, -1.87], [3.239, 0.008, -1.87], [3.239, 8.479, -1.87], [3.239, 5.233, -1.87], [3.239, 3.253, -1.87], [4.858, 7.846, -0.935], [4.858, 5.866, -0.935], [4.858, 2.62, -0.935], [4.858, 0.64, -0.935], [1.619, 7.846, -0.935], [1.619, 5.866, -0.935], [1.619, 2.62, -0.935], [1.619, 0.64, -0.935], [1.619, 0.008, 0.935], [1.619, 8.479, 0.935], [1.619, 5.233, 0.935], [1.619, 3.253, 0.935], [4.858, 0.008, 0.935], [4.858, 8.479, 0.935], [4.858, 5.233, 0.935], [4.858, 3.253, 0.935], [6.478, 7.846, 1.87], [6.478, 5.866, 1.87], [6.478, 2.62, 1.87], [6.478, 0.64, 1.87], [3.239, 7.846, 1.87], [3.239, 5.866, 1.87], [3.239, 2.62, 1.87], [3.239, 0.64, 1.87], [3.239, 0.008, 3.74], [3.239, 8.479, 3.74], [3.239, 5.233, 3.74], [3.239, 3.253, 3.74], [6.478, 0.008, 3.74], [6.478, 8.479, 3.74], [6.478, 5.233, 3.74], [6.478, 3.253, 3.74], [1.634, 7.865, 4.667], [1.615, 5.884, 4.652], [1.62, 2.604, 4.65], [1.623, 0.632, 4.68], [4.845, 7.857, 4.663], [4.839, 5.873, 4.66], [4.868, 2.648, 4.698], [4.854, 0.671, 4.675], [1.474, 5.225, 6.463], [4.718, 5.251, 6.489], [4.866, 10.507, 6.53], [1.635, 10.497, 6.557], [1.711, 8.508, 6.546], [1.699, 3.24, 6.527], [4.741, 8.526, 6.535], [4.903, 3.285, 6.65], [-0.015, 8.179, 7.286], [6.331, 6.131, 7.23], [3.29, 2.451, 7.4], [6.491, 0.662, 7.454], [3.248, 0.542, 7.544], [3.087, 5.853, 7.528], [0.098, 2.723, 7.662], [3.234, 7.914, 7.657], [0.771, 4.282, 8.845], [0.072, 8.108, 9.264], [2.735, 4.68, 9.242], [6.269, 6.045, 9.285], [3.658, 0.247, 9.479], [6.137, 0.82, 9.435], [3.092, 2.715, 9.488], [3.319, 8.584, 9.542], [4.47, 5.554, 9.928], [1.572, 8.603, 10.706], [1.723, 2.133, 11.083], [1.523, 5.766, 11.355], [4.826, 1.974, 11.484], [4.602, 8.92, 11.382], [4.409, 5.565, 12.029], [0.134, 0.146, 12.157], [6.511, 3.903, 12.267], [6.434, 7.25, 12.428], [2.551, 0.01, 12.593], [2.473, 3.988, 12.859], [2.506, 7.343, 12.997], [3.629, 9.04, 14.213], [3.286, 2.005, 13.861], [3.198, 5.537, 14.642], [4.939, 7.116, 14.405], [4.997, 0.457, 14.138], [4.918, 3.788, 14.299], [0.664, 9.017, 14.306], [0.625, 2.046, 14.206], [0.61, 5.528, 14.41], [2.533, 7.534, 15.853], [2.548, 0.314, 15.652], [2.527, 3.515, 15.742], [0.125, 7.331, 16.35], [0.117, 0.315, 16.21], [0.111, 3.717, 16.289], [4.64, 9.074, 16.76], [4.584, 1.988, 16.608], [4.687, 5.532, 16.835], [1.337, 9.099, 17.96], [1.368, 1.969, 17.853], [1.444, 5.52, 17.774], [3.31, 7.36, 18.276], [3.38, 0.32, 18.373], [3.334, 3.688, 18.21], [5.776, 7.422, 18.835], [5.784, 0.284, 18.927], [5.791, 3.677, 18.759], [-0.001, 9.014, 20.714], [0.093, 2.064, 20.369], [0.326, 5.481, 20.316], [1.686, 7.45, 20.227], [1.735, 0.29, 20.368], [1.754, 3.642, 20.187], [3.871, 8.989, 20.381], [3.913, 2.098, 20.349], [3.994, 5.506, 20.031]]}}], "notes_on_the_results": {"notes": ["in cell 1 one or more of the contact's atoms have at least four O neighbours, as in their oxide, which the mixed layer's thickness can miss; the barrier is that of this reacted interface", "at electron barriers under 0.37 eV the Fermi level is inside r²SCAN's own conduction band, whose electrons may hold the barrier up", "in its cell the two crystals have mixed, so the interface isn't abrupt: the barrier there is that of the mixed layer found, and not of the contact's own crystal and face, and the interface energy includes the heat of that reaction, as far as this thin cell and short search let it go", "the search could add or remove atoms at the chemical potentials given, as if from a reservoir, and the interface energy includes what that gained; had the two crystals been their only source, with pure elements left over, the same cells would give 1.77 J/m², or less if those elements reacted in turn"]}, "run_times": ["structure search with the learned potential PET-MAD (178 atoms): 880 s on 16 vCPUs (AMD EPYC).", "r²SCAN relaxation in our DFT code (178 atoms): 640 s on 16 vCPUs (Intel Xeon).", "r²SCAN single point in our DFT code (178 atoms): 876 s on 16 vCPUs (AMD EPYC)."]}